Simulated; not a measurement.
{"what": "The least recoil energy that knocks Cl off a surface, as in sputtering and in the ion step of plasma atomic layer etching", "surface": "bare Ge(100), with buckled dimers (p(2×2)), then modified (added Cl: 2 in the cell, or 1.6 per nm²)", "kick": "It's given to the Cl atom, along the outward normal.", "series": "Other records change the material, its ending, the modifier, its coverage, the kicked atoms or the angle.", "method": "Born–Oppenheimer molecular dynamics in plane-wave PAW DFT, with r²SCAN in VASP, a cutoff of 400 eV and no dipole correction. It has a shifted 2×2 mesh, Gaussian smearing of 0.08 eV, whose free energy it follows, and the PAW files Cl, Ge and H.", "search": "The kicked atoms are given one common velocity, and the rest start still, at 0 K. Velocity Verlet moves them on VASP's forces, with no thermostat and a time step that keeps each move under about 0.1 Å. As bonds stretch, the electrons are solved again from spin-polarised starts, and a lower state is taken. A trial near the threshold then goes back to about where that state became the lower. The energy that it still gains is added to the outward motion of the kicked atoms and their ligands. A trial ends once the leading atom has turned back, or has come clear, with whatever it carries, by 2.5 Å more than the covalent radii's sum and at least 4 Å, or by 0.8 Å less once it's over the whole slab and pulled by under 0.2 eV/Å. One that does neither in 1.6 ps or 700 steps, or that nears the slab's next image, counts as not leaving. One that is clear counts as leaving if it has energy to spare. That is its kinetic energy along the normal, less the binding that remains and the numerical drift of the total energy, of which a hot molecule, or one with atoms that weren't kicked, is charged only its rise's share. The binding comes from the slab and the fragment calculated apart, each neutral and as it stands. Kicks are tried until one that takes it off and one that doesn't lie within 6%. That assumes that a stronger kick never does less, which can fail where the atom runs into others or can take them with it. Where that seemed likely, a weaker kick was tried too.", "limits": "This is one site and one direction, and counts only the first flight. What leaves is taken to be neutral, and the electrons stay in their lowest state that was found. Their total spin is free to change, which a real flight may be too quick for, and would then cost more. There are no vibrations, which would spread the threshold, and no spin–orbit coupling, which would lower it for a heavy open-shell atom. It isn't the ion energy at which sputtering begins, since an ion passes on only part of its energy, and that has to be turned outwards.", "check_against_measurements": "Three thresholds in r²SCAN were checked against electron-beam damage. A threshold's largest part is the energy to free an atom, which was checked by 24 elements' cohesive energies, without zero-point or spin–orbit terms. In r²SCAN those are a mean of 0.36 eV (6%) off, and the differences between elements 0.51 eV (25%), of which 94% have the right sign. The three thresholds meet the marks that were set beforehand, but those differences miss theirs, of 20%, so a comparison between elemental solids is rough. Its bonds to other elements weren't checked.", "slab": "Cl₂Ge₅₆H₁₆, over 128 Å². The slab was cut from the bulk crystal, with 7 atomic layers and an H-capped back. The lowest 2 layers and their H are held. Of the surface before its modification: The p(2×2) buckling stands in for the real face's closely related c(4×2). The modified layer is the lowest, in r²SCAN+rVV10 in our DFT code, of those that learned potentials proposed after 4,674 trial structures. A plasma leaves a layer that is less ordered, and often thicker. Its lattice is r²SCAN+rVV10's, from our DFT code. Its free atoms were relaxed in r²SCAN in VASP, to a largest force of 0.04 eV/Å.", "threshold_in_r²SCAN": {"eV": 3.92, "between_eV": [3.802, 4.011], "found": "where the spare energy vanishes, by interpolation", "the_Cl_leaves_just_above_it_as": "Cl", "ratio_to_the_frozen_removal_energy": 1.08}, "the_kicked_atoms": {"about": "In r²SCAN, before the kick. Bonds are judged by distance, up to 1.25 times the covalent radii's sum, but none is counted between a compound's cations, and only one for an H on a non-metal. Bader's charges scatter by about 0.1 e between like atoms, and divide a bond between the host's own atoms unreliably.", "kicked_mass_Da": 35.5, "depth_of_the_Cl_under_the_highest_atom_Å": 0.0, "bonds_to_the_rest_Å": {"Cl–Ge": [2.19]}, "Bader_charges_e": {"the_kicked_Cl": -0.54, "mean_of_the_atoms_that_hold_it": {"Ge": 0.46}}, "the_slab's_gap_on_these_k_points_eV": 0.6}, "frozen_removal_energy": {"about": "The energy to take the kicked atoms far away with every atom frozen, theirs and the slab's, as single points on the r²SCAN structure. The slab and the free atoms are each neutral, and each the lowest that a few starting spins led to. The other methods start from r²SCAN's electronic states, and only rVV10 has long-range dispersion. Nothing relaxes, so it's more than a desorption energy.", "eV": {"r²SCAN": 3.61, "r²SCAN+rVV10": 3.7, "PBEsol": 3.86, "RPBE": 3.38, "HSE06": 3.62}, "the_methods": "agree that it costs energy", "spread_eV": 0.47, "spread_%_of_r²SCAN's": 13.1, "moments_in_r²SCAN_μB": {"free Cl": 1, "the slab that is left": 1.0}}, "trials_in_r²SCAN": [{"kick_eV": 3.802, "outcome": "Cl comes clear, but would fall back", "after_fs": 113, "steps_calculated": 34, "highest_rise_Å": 2.74, "kinetic_energy_along_the_normal_eV": 0.34, "binding_that_remains_eV": 0.47, "spare_eV": -0.14, "gained_by_changes_of_spin_state_eV": 0.03, "drift_of_the_total_energy_%_of_the_kick": 0.2}, {"kick_eV": 4.011, "outcome": "Cl leaves", "after_fs": 99, "steps_calculated": 32, "highest_rise_Å": 2.74, "kinetic_energy_along_the_normal_eV": 0.58, "binding_that_remains_eV": 0.46, "spare_eV": 0.11, "gained_by_changes_of_spin_state_eV": 0.03, "drift_of_the_total_energy_%_of_the_kick": 0.3}, {"kick_eV": 5.355, "outcome": "Cl leaves", "after_fs": 68, "steps_calculated": 31, "highest_rise_Å": 2.74, "kinetic_energy_along_the_normal_eV": 2.02, "binding_that_remains_eV": 0.44, "spare_eV": 1.57, "gained_by_changes_of_spin_state_eV": 0.02, "drift_of_the_total_energy_%_of_the_kick": 0.3}], "the_slowest_flight_that_left": {"about": "In r²SCAN, after the kick of 4.011 eV. The rise, the kinetic energy and the pull are along the normal, for the centre of mass of the kicked atoms with any ligands that hung on them, less any that have broken away. Their moment is that within the PAW spheres, which hold only part of it.", "columns": ["fs", "rise_Å", "kinetic_energy_eV", "the_cell's_potential_energy_eV", "pull_back_eV_per_Å", "moment_μB"], "rows": [[13.16, 0.58, 3.07, 0.93, 2.19, 0.0], [24.93, 1.03, 2.16, 1.77, 1.87, 0.0], [42.28, 1.55, 1.31, 2.53, 1.34, 0.0], [64.3, 2.07, 0.83, 3.01, 0.63, 0.37], [90.46, 2.58, 0.61, 3.23, 0.26, 0.42]], "hardest_pull_eV_per_Å": 2.19, "at_a_rise_of_Å": 0.58, "as_Cl_comes_clear": {"angle_from_the_normal_deg": 15, "kinetic_energy_of_its_sideways_motion_eV": 0.04, "kinetic_energy_of_the_slab_eV": 0.14, "largest_move_of_an_atom_of_the_slab_Å": 0.39}}, "least_energy_of_a_particle_that_could_give_the_kick": {"about": "By the kinematics of one elastic head-on collision, from the r²SCAN threshold. They hold only for one direct hit from behind the atom, as by an electron that has crossed a thin foil, and aren't thresholds for a plasma's ions.", "an_ion_eV": {"He": 10.7, "Ne": 4.24, "Ar": 3.93, "Kr": 4.69, "Xe": 5.85}, "an_electron_keV": 59.8}, "tests_of_the_method": {"The frozen removal energy in r²SCAN on a Γ-centred 3×3 mesh": {"eV": 3.61, "difference_eV": 0.0, "difference_%": 0.0}}, "structure": {"about": "In Å, with atoms counted from 0.", "cell": [[11.313, 0.0, 0.0], [0.0, 11.313, 0.0], [0.0, 0.0, 25.2]], "symbols": ["Ge", "Ge", "Ge", "Ge", "Ge", "Ge", "Ge", "Ge", "Ge", "Ge", "Ge", "Ge", "Ge", "Ge", "Ge", "Ge", "H", "H", "H", "H", "H", "H", "H", "H", "H", "H", "H", "H", "H", "H", "H", "H", "Ge", "Ge", "Ge", "Ge", "Ge", "Ge", "Ge", "Ge", "Ge", "Ge", "Ge", "Ge", "Ge", "Ge", "Ge", "Ge", "Ge", "Ge", "Ge", "Ge", "Ge", "Ge", "Ge", "Ge", "Ge", "Ge", "Ge", "Ge", "Ge", "Ge", "Ge", "Ge", "Ge", "Ge", "Ge", "Ge", "Ge", "Ge", "Ge", "Ge", "Cl", "Cl"], "positions": [[8.485, 5.657, 2.938], [0.0, 8.485, 2.938], [8.485, 0.0, 2.938], [0.0, 2.828, 2.938], [2.828, 5.657, 2.938], [5.657, 8.485, 2.938], [2.828, 0.0, 2.938], [5.657, 2.828, 2.938], [9.899, 4.243, 4.352], [1.414, 7.071, 4.352], [9.899, 9.899, 4.352], [1.414, 1.414, 4.352], [4.243, 4.243, 4.352], [7.071, 7.071, 4.352], [4.243, 9.899, 4.352], [7.071, 1.414, 4.352], [7.63, 4.815, 2.007], [9.34, 6.498, 2.007], [0.842, 9.34, 2.007], [10.472, 7.63, 2.007], [7.648, 10.459, 2.0], [9.322, 0.855, 2.0], [10.459, 1.992, 2.0], [0.855, 3.665, 2.0], [1.992, 4.802, 2.0], [3.665, 6.511, 2.0], [4.802, 7.648, 2.0], [6.511, 9.322, 2.0], [1.974, 10.472, 2.007], [3.683, 0.842, 2.007], [4.815, 1.974, 2.007], [6.498, 3.683, 2.007], [0.006, 5.651, 5.769], [2.868, 8.448, 5.757], [11.3, 0.012, 5.758], [2.792, 2.864, 5.76], [5.645, 5.67, 5.758], [8.442, 8.528, 5.767], [5.674, 11.296, 5.763], [8.523, 2.789, 5.757], [1.401, 4.256, 7.26], [4.268, 7.063, 7.257], [1.431, 9.885, 7.08], [4.23, 1.427, 7.082], [7.085, 4.226, 7.081], [9.874, 7.096, 7.103], [7.055, 9.915, 7.281], [9.907, 1.389, 7.257], [2.815, 5.682, 8.708], [5.65, 8.481, 8.744], [2.855, -0.031, 8.461], [5.688, 2.802, 8.461], [8.482, 5.644, 8.492], [11.326, 8.488, 8.492], [8.49, 0.007, 8.744], [-0.026, 2.842, 8.708], [4.305, 4.19, 10.006], [7.233, 7.113, 10.093], [4.08, 9.875, 10.066], [7.096, 1.577, 10.066], [9.747, 4.206, 10.098], [1.45, 7.223, 10.098], [9.857, 9.738, 10.093], [1.467, 1.352, 10.006], [6.44, 4.959, 10.907], [8.928, 8.043, 11.719], [5.21, 0.447, 11.186], [8.08, 3.212, 11.734], [10.621, 6.35, 10.873], [2.445, 8.89, 11.733], [0.699, 10.53, 10.907], [3.419, 2.238, 11.226], [5.687, -0.03, 13.268], [2.866, 14.104, 13.268]], "held_atoms": [0, 1, 2, 3, 4, 5, 6, 7, 8, 9, 10, 11, 12, 13, 14, 15, 16, 17, 18, 19, 20, 21, 22, 23, 24, 25, 26, 27, 28, 29, 30, 31], "kicked_atoms": [73], "direction_of_the_kick": [0, 0, 1], "moves_of_over_0.2_Å_by_the_end_of_the_trial_at_4.011_eV": {"Ge 71": [-0.05, 0.05, 0.38], "Cl 73": [0.26, -0.26, 2.74]}}, "run_times": ["r²SCAN relaxation in VASP (74 atoms): 422 s on 32 vCPUs (Intel Xeon).", "single point in VASP (r²SCAN), 7 runs (73 to 74 atoms): 107 to 539 s each on 32 vCPUs (AMD EPYC, Intel Xeon).", "single points of a free atom or molecule in VASP, in several spin states (r²SCAN) (1 atoms): 31 s on 16 vCPUs (AMD EPYC).", "a leg of a r²SCAN trajectory in VASP, 3 runs (74 atoms): 3,452 to 4,318 s each on 32 vCPUs (AMD EPYC, Intel Xeon).", "single points in VASP (r²SCAN, r²SCAN+rVV10, PBEsol, RPBE), 2 runs (73 to 74 atoms): 144 to 393 s each on 32 vCPUs (AMD EPYC).", "single points of a free atom or molecule in VASP, in several spin states (r²SCAN, r²SCAN+rVV10, PBEsol, RPBE) (1 atoms): 41 s on 16 vCPUs (AMD EPYC).", "r²SCAN single point in VASP, with Bader's charges by critic2 (74 atoms): 205 s on 32 vCPUs (AMD EPYC).", "single points in VASP (r²SCAN, HSE06), 2 runs (73 to 74 atoms): 798 to 2,741 s each on 32 vCPUs (AMD EPYC).", "single points of a free atom or molecule in VASP, in several spin states (r²SCAN, HSE06) (1 atoms): 42 s on 16 vCPUs (Intel Xeon)."]}